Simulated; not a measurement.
{"formula": "C10H12O14Y2", "space_group": "P-1", "property": "large polarons", "method": {"name": "r²SCAN+rVV10, by Fröhlich's model and Feynman's solution of it, from the band masses, the Born charges and the vibrations at Γ, with the response to a field in r²SCAN", "program": "dft", "known_error": "In our tests on six simple semiconductors and halides, the electrons' coupling lay within 20% of the value that follows from measurements in five (listed by Devreese, arXiv:cond-mat/0004497) and was half of it in CuCl (whose measured phonon we took from memory), and holes, edges of d or f bands and compounds of Pb, Bi or Po weren't tested."}, "notes": ["Masses are in electron masses, at the polar phonons' energy from each band edge, and α is the Fröhlich coupling. The model leaves out short-range forces, which can trap a carrier whatever its α.", "Here k is in the reciprocal vectors of the cell that is given.", "The remaining notes are on the crystal's structure and ground state.", "The gap in r²SCAN+rVV10 is typically 20 to 30% too narrow, by our tests."], "structure": {"cell": {"a": 6.579, "b": 7.424, "c": 7.952, "alpha": 100.81, "beta": 102.55, "gamma": 100.72}, "sites": [["Y", "2i", 0.0375, 0.1162, 0.2988], ["H", "2i", 0.2061, 0.4861, 0.0632], ["H", "2i", 0.3686, 0.147, 0.0945], ["H", "2i", 0.3563, 0.6356, 0.9636], ["H", "2i", 0.4235, 0.6942, 0.3668], ["H", "2i", 0.4455, 0.4473, 0.7462], ["H", "2i", 0.5154, 0.2186, 0.291], ["C", "2i", 0.1215, 0.5371, 0.5162], ["C", "2i", 0.1485, 0.759, 0.0946], ["C", "2i", 0.2999, 0.6301, 0.0822], ["C", "2i", 0.3394, 0.1603, 0.7321], ["C", "2i", 0.4823, 0.6734, 0.2484], ["O", "2i", 0.0516, 0.7956, 0.9539], ["O", "2i", 0.12, 0.8227, 0.2433], ["O", "2i", 0.2014, 0.7018, 0.6127], ["O", "2i", 0.2029, 0.0919, 0.5814], ["O", "2i", 0.2191, 0.4288, 0.446], ["O", "2i", 0.3143, 0.0873, 0.859], ["O", "2i", 0.3664, 0.1773, 0.2192]], "relaxed_in": "r²SCAN+rVV10", "starting_structure": "a measured one from the Crystallography Open Database"}, "values": {"electron_frohlich_coupling": 24.9, "electron_polaron_binding_meV": null, "electron_polaron_mass_m_e": null, "hole_frohlich_coupling": 8.13, "hole_polaron_binding_meV": null, "hole_polaron_mass_m_e": null, "mean_longitudinal_polar_phonon_meV": 48}, "ground_state": {"method": "r²SCAN+rVV10", "program": "dft", "energy_above_hull_meV_per_atom": 83, "magnetic_order": "none"}, "notes_on_the_results": {"notes": ["ε∞ is 2.67 and ε₀ is 5.47, and 1/ε∞ − 1/ε₀, as a mean over directions, is 0.188. The longitudinal polar modes that screen most lie between 16 and 199 meV. One mean stands for them only roughly.", "Electrons, at the zone-boundary point k = (0.5, −0.5, 0): the conductivity mass is 120, and α uses ⟨√m⟩² = 48. Summed over the polar modes, α is 24.89, and with a mean phonon of 48 meV the length √(ħ/2mω) is 1.3 Å. The polaron is bound by 3270 meV, and its mass is 960000. With the band's anisotropy, the coupling adds to the polaron's mass, to first order, as α = 27.54 would in a round band. By direction and band, the masses run from about 24 to 150 or more, so one mass stands for them only roughly. The polaron's binding and mass count as no value, since so strongly coupled a carrier may well trap itself and hop, which a large polaron's model doesn't describe. Many carriers would lie further from the edge than the band was followed, so the conductivity mass and the polaron's mass are rough.", "Holes, at the zone-boundary point k = (0.5, 0, 0): the conductivity mass is 4.7, and α uses ⟨√m⟩² = 5.0. Summed over the polar modes, α is 8.13, and with a mean phonon of 47 meV the length √(ħ/2mω) is 4.0 Å. The polaron is bound by 470 meV, and its mass is 270. With the band's anisotropy, the coupling adds to the polaron's mass, to first order, as α = 10.52 would in a round band. By direction and band, the masses run from about 1.8 to 28 or more, so one mass stands for them only roughly. The polaron's binding and mass count as no value, since so strongly coupled a carrier may well trap itself and hop, which a large polaron's model doesn't describe. Many carriers would lie further from the edge than the band was followed, so the conductivity mass and the polaron's mass are rough. Another valley at the zone-boundary point k = (0, 0.5, 0), 0.09 eV further from the gap, is left out.", "Each band within 0.12 eV of an edge is calculated out to 0.4 Å⁻¹ from it, and interpolated smoothly between the calculated directions. The conductivity mass is from the carriers' mean squared speed in those bands, by Boltzmann's weights. Their kT is set to two fifths of the phonons' energy, so that a parabolic band's current would be carried at that energy.", "For the coupling and the range of masses, a band is taken as a parabola in each direction, which understates α and the polaron's mass where it flattens further out. Where it doesn't reach the phonons' energy, the parabola is fitted where it comes nearest to that, and is rough. In the coupling, a split-off band counts by its Boltzmann factor at 300 K, or is left out if it's over 0.04 eV away and flat in some direction. A polaron's mass is the conductivity mass times the factor that Feynman's whole solution gives for the ellipsoid that best fits its band."]}, "run_times": {"this_property": ["r²SCAN+rVV10 finite-difference Γ-point phonons with their ground state (38 atoms, 36 k-points): 10 min on 16 vCPUs (Intel Xeon).", "r²SCAN DFPT permittivity and Born charges with their ground state (38 atoms, 36 k-points, further k-points of its own for the field's response): 15 s on 16 vCPUs (AMD EPYC).", "r²SCAN+rVV10 single point with band energies, 5 runs (38 atoms, 36 k-points): from 5 s (bands at 22 k-points) to 24 s (bands at 189 k-points) on 16 vCPUs, summing to 61 s.", "Together these used 3.1 vCPU-hours."]}}